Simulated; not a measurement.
{"series": "Ions by the loss of OMe from Sn(OMe)2X, in the gas", "what_changes": "the ligand X", "about": "These values are gathered from the members' own records, and the series may have further members that aren't given here. A pair of members is compared in the methods that have both. The methods disagree on it if two put it in opposite orders, each by more than any stated margin, and it's otherwise too close to tell if one is within that margin. Signs are counted likewise. A percentage is null where the mean size is within the margin. Agreement between methods doesn't show that they're right.", "quantities": [{"quantity": "the threshold at 0 K of dissociative attachment, with the electron on what is lost, in eV", "methods_and_checks": ["A threshold is the least energy that an electron has to bring for the parts at rest, with no barrier or resonance calculated, and a negative one means that the step gives out energy. Single points in PySCF, in a triple-zeta basis with diffuse functions (quadruple zeta for CCSD(T)), on ωB97X-D3(BJ) structures, with a shared spin–orbit shift and, unless the value is vertical, zero-point energy. A member may never have been made. Each ion has the lowest form that any start reached. Other isomers weren't searched for, and may lie lower. Thresholds of attachment aren't checked against measurements."], "members": [{"member": "e⁻ + SnH(OMe)2 → SnH(OMe) + OCH3⁻ (X = H)", "ωB97M-V": 0.24, "PBE0-D3(BJ)": 0.3, "r²SCAN-D4": 0.39, "B2GP-PLYP-D3(BJ)": 0.25, "CCSD(T)": 0.25}, {"member": "e⁻ + SnMe(OMe)2 → SnMe(OMe) + OCH3⁻ (X = Me)", "ωB97M-V": 0.3, "PBE0-D3(BJ)": 0.36, "r²SCAN-D4": 0.43, "B2GP-PLYP-D3(BJ)": 0.29, "CCSD(T)": 0.32}, {"member": "e⁻ + Sn(OMe)3 → Sn(OMe)2 + OCH3⁻ (X = OMe, methoxo)", "ωB97M-V": -0.32, "PBE0-D3(BJ)": -0.25, "r²SCAN-D4": -0.15, "B2GP-PLYP-D3(BJ)": -0.35, "CCSD(T)": -0.31}], "agreement": {"margin": 0.05, "all methods": {"on_each_member's_sign": {"agree": 3, "disagree": 0}, "on_each_pair's_order": {"agree": 2, "disagree": 0, "too_close_to_tell": 1}}, "PBE0-D3(BJ) against ωB97M-V": {"on_each_member's_sign": {"agree": 3, "disagree": 0}, "on_each_pair's_order": {"agree": 3, "disagree": 0}, "mean_difference": 0.0633, "mean_absolute_difference_as_percent_of_the_mean_size": 22.1, "mean_absolute_difference_in_changes_between_members_as_percent_of_their_mean_size": 1.6}, "r²SCAN-D4 against ωB97M-V": {"on_each_member's_sign": {"agree": 3, "disagree": 0}, "on_each_pair's_order": {"agree": 2, "disagree": 0, "too_close_to_tell": 1}, "mean_difference": 0.15, "mean_absolute_difference_as_percent_of_the_mean_size": 52.3, "mean_absolute_difference_in_changes_between_members_as_percent_of_their_mean_size": 6.5}, "B2GP-PLYP-D3(BJ) against ωB97M-V": {"on_each_member's_sign": {"agree": 3, "disagree": 0}, "on_each_pair's_order": {"agree": 2, "disagree": 0, "too_close_to_tell": 1}, "mean_difference": -0.01, "mean_absolute_difference_as_percent_of_the_mean_size": 5.8, "mean_absolute_difference_in_changes_between_members_as_percent_of_their_mean_size": 6.5}, "CCSD(T) against ωB97M-V": {"on_each_member's_sign": {"agree": 3, "disagree": 0}, "on_each_pair's_order": {"agree": 3, "disagree": 0}, "mean_difference": 0.0133, "mean_absolute_difference_as_percent_of_the_mean_size": 4.7, "mean_absolute_difference_in_changes_between_members_as_percent_of_their_mean_size": 1.6}}}, {"quantity": "the threshold at 0 K of dissociative ionisation, in eV", "methods_and_checks": ["A threshold is the least energy that an electron has to bring for the parts at rest, with no barrier or resonance calculated, and a negative one means that the step gives out energy. Single points in PySCF, in a triple-zeta basis with diffuse functions (quadruple zeta for CCSD(T)), on ωB97X-D3(BJ) structures, with a shared spin–orbit shift and, unless the value is vertical, zero-point energy. A member may never have been made. Each ion has the lowest form that any start reached. Other isomers weren't searched for, and may lie lower. The check that follows covers only the members that are marked as within it. On 16 measured thresholds of dissociative ionisation (of halomethanes, three hydrides and three carbonyls), ωB97M-V is off by a mean of 0.25 eV (2.1%), which passes the limit of 3% that was set beforehand, as do its trends."], "members": [{"member": "e⁻ + SnH(OMe)2 → SnH(OMe)⁺ + OCH3 + 2 e⁻ (X = H)", "ωB97M-V": 10.29, "PBE0-D3(BJ)": 10.15, "r²SCAN-D4": 10.16, "B2GP-PLYP-D3(BJ)": 10.29, "CCSD(T)": 10.44}, {"member": "e⁻ + SnMe(OMe)2 → SnMe(OMe)⁺ + OCH3 + 2 e⁻ (X = Me)", "ωB97M-V": 9.85, "PBE0-D3(BJ)": 9.69, "r²SCAN-D4": 9.71, "B2GP-PLYP-D3(BJ)": 9.82, "CCSD(T)": 10.0}, {"member": "e⁻ + Sn(OMe)3 → Sn(OMe)2⁺ (rearranged) + OCH3 + 2 e⁻ (X = OMe, methoxo)", "note": "Sn(OMe)2⁺ has 1 stretched or broken C–H bond (2.16 Å) and 1 new O–H contact at a bonding distance (0.98 Å). So this value isn't comparable with an intact ion's.", "ωB97M-V": 9.49, "PBE0-D3(BJ)": 9.38, "r²SCAN-D4": 9.5, "B2GP-PLYP-D3(BJ)": 9.49, "CCSD(T)": 9.68}], "agreement": {"margin": 0.05, "all methods": {"on_each_member's_sign": {"agree": 3, "disagree": 0}, "on_each_pair's_order": {"agree": 3, "disagree": 0}}, "PBE0-D3(BJ) against ωB97M-V": {"on_each_member's_sign": {"agree": 3, "disagree": 0}, "on_each_pair's_order": {"agree": 3, "disagree": 0}, "mean_difference": -0.137, "mean_absolute_difference_as_percent_of_the_mean_size": 1.4, "mean_absolute_difference_in_changes_between_members_as_percent_of_their_mean_size": 6.3}, "r²SCAN-D4 against ωB97M-V": {"on_each_member's_sign": {"agree": 3, "disagree": 0}, "on_each_pair's_order": {"agree": 3, "disagree": 0}, "mean_difference": -0.0867, "mean_absolute_difference_as_percent_of_the_mean_size": 0.9, "mean_absolute_difference_in_changes_between_members_as_percent_of_their_mean_size": 18.7}, "B2GP-PLYP-D3(BJ) against ωB97M-V": {"on_each_member's_sign": {"agree": 3, "disagree": 0}, "on_each_pair's_order": {"agree": 3, "disagree": 0}, "mean_difference": -0.01, "mean_absolute_difference_as_percent_of_the_mean_size": 0.1, "mean_absolute_difference_in_changes_between_members_as_percent_of_their_mean_size": 3.7}, "CCSD(T) against ωB97M-V": {"on_each_member's_sign": {"agree": 3, "disagree": 0}, "on_each_pair's_order": {"agree": 3, "disagree": 0}, "mean_difference": 0.163, "mean_absolute_difference_as_percent_of_the_mean_size": 1.7, "mean_absolute_difference_in_changes_between_members_as_percent_of_their_mean_size": 5.0}}}, {"quantity": "the threshold at 0 K of dissociative attachment, with the electron on what remains, in eV", "methods_and_checks": ["A threshold is the least energy that an electron has to bring for the parts at rest, with no barrier or resonance calculated, and a negative one means that the step gives out energy. Single points in PySCF, in a triple-zeta basis with diffuse functions (quadruple zeta for CCSD(T)), on ωB97X-D3(BJ) structures, with a shared spin–orbit shift and, unless the value is vertical, zero-point energy. A member may never have been made. Each ion has the lowest form that any start reached. Other isomers weren't searched for, and may lie lower. Thresholds of attachment aren't checked against measurements."], "members": [{"member": "e⁻ + SnH(OMe)2 → SnH(OMe)⁻ + OCH3 (X = H)", "ωB97M-V": 0.82, "PBE0-D3(BJ)": 0.72, "r²SCAN-D4": 0.75, "B2GP-PLYP-D3(BJ)": 0.91, "CCSD(T)": 0.9}, {"member": "e⁻ + SnMe(OMe)2 → SnMe(OMe)⁻ + OCH3 (X = Me)", "ωB97M-V": 1.1, "PBE0-D3(BJ)": 1.02, "r²SCAN-D4": 1.04, "B2GP-PLYP-D3(BJ)": 1.17, "CCSD(T)": 1.18}, {"member": "e⁻ + Sn(OMe)3 → Sn(OMe)2⁻ + OCH3 (X = OMe, methoxo)", "ωB97M-V": 0.46, "PBE0-D3(BJ)": 0.4, "r²SCAN-D4": 0.47, "B2GP-PLYP-D3(BJ)": 0.53, "CCSD(T)": 0.56}], "agreement": {"margin": 0.05, "all methods": {"on_each_member's_sign": {"agree": 3, "disagree": 0}, "on_each_pair's_order": {"agree": 3, "disagree": 0}}, "PBE0-D3(BJ) against ωB97M-V": {"on_each_member's_sign": {"agree": 3, "disagree": 0}, "on_each_pair's_order": {"agree": 3, "disagree": 0}, "mean_difference": -0.08, "mean_absolute_difference_as_percent_of_the_mean_size": 10.1, "mean_absolute_difference_in_changes_between_members_as_percent_of_their_mean_size": 6.2}, "r²SCAN-D4 against ωB97M-V": {"on_each_member's_sign": {"agree": 3, "disagree": 0}, "on_each_pair's_order": {"agree": 3, "disagree": 0}, "mean_difference": -0.04, "mean_absolute_difference_as_percent_of_the_mean_size": 5.9, "mean_absolute_difference_in_changes_between_members_as_percent_of_their_mean_size": 12.5}, "B2GP-PLYP-D3(BJ) against ωB97M-V": {"on_each_member's_sign": {"agree": 3, "disagree": 0}, "on_each_pair's_order": {"agree": 3, "disagree": 0}, "mean_difference": 0.0767, "mean_absolute_difference_as_percent_of_the_mean_size": 9.7, "mean_absolute_difference_in_changes_between_members_as_percent_of_their_mean_size": 3.1}, "CCSD(T) against ωB97M-V": {"on_each_member's_sign": {"agree": 3, "disagree": 0}, "on_each_pair's_order": {"agree": 3, "disagree": 0}, "mean_difference": 0.0867, "mean_absolute_difference_as_percent_of_the_mean_size": 10.9, "mean_absolute_difference_in_changes_between_members_as_percent_of_their_mean_size": 3.1}}}]}